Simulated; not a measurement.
{"subject": "A step of wet etching: the Si–Si bond of Si(OH)₃–SiH₃, attacked in water by water, helped by H₃PO₄, with 3 further water molecules", "context": "The cluster is a free molecule that stands for one site of silicon, with no lattice to hold it. The etchant is met in hot phosphoric acid. Clusters and etchants are crossed systematically, so this needn't be a workable etch, and one step's rate isn't a film's etch rate.", "cluster_smiles": "O[Si:1](O)(O)[SiH3:2]", "etchant_smiles": "[OH2:3].OP(O)(O)=O", "numbered_atoms": "1 is the centre, 2 leaves it, and 3 or an atom like it attacks. Protons on N, O, S and halogens are free to move, so the names are of the starting forms.", "total_charge": 0, "method": {"search": "A learned potential (OrbMol-v2), with a correction for the solvent that we fitted to DFT, searched at random for the complexes, intermediates and saddles, with protons passing directly or by way of the other molecules. It kept only paths on which the named etchant breaks the named bond, though a water may bind the centre too, and which leave the cluster's other bonds whole. So an attack by another of the molecules, on another bond or on a capping group may be faster. Most of that search ran on a quicker network that we taught to copy the potential, which then refined the lowest. All structures are closed shells, so no path by way of radicals, or of the solid's own electrons and holes, was searched.", "structures_and_vibrations": "B3LYP-D4 in PySCF, in a C-PCM continuum of water with SMD's radii (but at least 2 Å for metals), then converged the lowest candidates, followed each saddle downhill to both its ends by relaxations in short steps, and gave the vibrations, by differences of its forces. Its basis is def2-SVP on H to F, and def2-TZVP on heavier atoms without the main groups' f functions, with diffuse functions on N, chalcogens and halogens. Every structure, vibration and energy here is from DFT or beyond. ", "energies": "Final energies are single points by PySCF, in the def2-TZVPD basis with density fitting, in SMD's continuum of water at 25 °C, with SMD18's radii for Br and I and at least 2 Å for each metal. Elements past Kr have def2's scalar-relativistic core potentials, and there is no other relativity, no spin–orbit coupling and no counterpoise correction. The second continuum is C-PCM, with 1.2 times the van der Waals radii (1.32 Å for H, and at least 2.4 Å for metals) and no surface tensions. The values in a vacuum are on the same structures. There most ions with two or more negative charges don't bind their last electrons, which only the basis holds in. CCSD(T) is a composite estimate of its basis limit in a vacuum, with ωB97M-V's solvation energy added: Hartree–Fock in quadruple zeta, MP2's correlation extrapolated from triple and quadruple zeta (both by PySCF), and Psi4's DLPNO-CCSD(T) less its local MP2 in triple zeta, with its normal cut-offs, but for a tight one on pairs and looser ones on triples. The bases are jun-cc-pV(n+d)Z for H, B to F and Al to Cl, cc-pwCVnZ for the d block, and aug-cc-pwCVnZ less its highest diffuse shell for the heavier p block, with core potentials from Cu on. The d block's outer cores and the heavier p block's d shells are correlated, and other cores are frozen. On 14 small reactions of ours, the local approximation was 0.014 eV (0.6% of their mean size) from canonical CCSD(T) on average, and at most 0.04 eV (3%), and bound every complex a little too weakly.", "charges_and_bond_orders": "Charges, Wiberg's bond orders (both in intrinsic atomic orbitals) and frontier levels are ωB97M-V's in SMD. Atoms are numbered by their lines in that point's own structure, and angles are in degrees.", "free_energies": "A free energy adds to each method's energy the zero-point and thermal terms of a rigid rotor and harmonic oscillator, with Grimme's free-rotor entropy for soft modes, at 1 mol/L. Each state is the lowest arrangement that was found for it, with no symmetry number or entropy of conformers, so values are for one bond. Changes of conformer and of hydrogen bonds, the moves of protons away from an intermediate's centre or within the reactants' and products' complexes, and a metal's uptake of water are all taken to be fast.", "barriers_and_rates": "The barrier is the largest rise in free energy along the path, from the separate reactants, their complex, or any intermediate that is reached before that rise's top. B3LYP-D4, with estimated thermal terms, judges which minima off the path are so reached. But where such a minimum seemed deep enough to raise the barrier, and its way in lay within about 30 kJ/mol of that top, ωB97M-V at 25 °C settles it for all methods. Every method's barrier is along the path that is lowest by ωB97M-V, which needn't be its own lowest. Rates are Eyring's, with no tunnelling or recrossing. The continuum is that of pure water at 25 °C at every temperature, which is a rough stand-in for a hot or concentrated bath, and its own entropy is counted in the energy. Bringing molecules together costs a gas's entropy here, so a barrier from the separate reactants probably grows too fast with temperature, by roughly 15 kJ/mol in 100 K, and these rates give no reliable activation energy."}, "known_errors": "These calculations missed their check against measurements, in every method. On 31 measured rates of molecules in water, ωB97M-V's barriers are 13 kJ/mol (17%) off on average, which is over a hundredfold in rate. It orders 49 of 53 clearly different pairs of molecules' rates rightly, but its differences are about as far off as the measured ones are large. Against 19 etch rates of Si, Ge and their compounds, each taken as one site's barrier, it's 27 kJ/mol (30%) off, and orders only 16 of 21 clear pairs rightly, so it doesn't predict selectivities. Its 22 activation energies are 30 kJ/mol (51%) too low on average. No molecule tested an oxidation, fluoride's attack on Si, or any bond of Si or Ge but Si–O, and nothing tested HfO₂, ZrO₂, a low-k film or any III–V compound but AlN. For Si–Si and Si–H bonds, ωB97M-V's barriers are 4 kJ/mol (5%) off on average against five etch rates of silicon, in baths with no oxidant. Water's own path also runs in such a bath, so a barrier above water's doesn't mean that this etchant slows the step. In our own tests, three new searches in place of the one, with an earlier and less thorough way of following them up, moved 102 barriers by 4 kJ/mol (6%) on average, 13 of them by over 10, and by at most 26. Converging and vibrating the structures again in a triple-zeta basis on every atom moved 21 smaller cases' barriers by 1.2 kJ/mol (1.4%) on average, and by at most 4. The forces leave out the grid's response. Adding it, on a finer grid, moved 34 structures' free energies by 0.3 kJ/mol on average (0.4% of a typical barrier), and by at most 3.", "separate_reactants": {"about": "The zero of every level is the cluster alone at 1 mol/L, and the etchant together with its waters at 1 mol/L, each in the continuum.", "cluster": {"centre": "Si2", "centre's_charge": 1.56, "centre's_neighbours": [{"atoms": "Si2–Si5", "group": "SiH₃, which leaves", "length_ang": 2.341, "bond_order": 0.9, "charge": 0.3}, {"atoms": "Si2–O1", "group": "OH", "length_ang": 1.649, "bond_order": 0.74, "charge": -0.91, "hydrogen_bonds_accepted": 0, "angle_from_the_leaving_atom": 114}, {"atoms": "Si2–O3", "group": "OH", "length_ang": 1.648, "bond_order": 0.76, "charge": -0.91, "hydrogen_bonds_accepted": 0, "angle_from_the_leaving_atom": 105}, {"atoms": "Si2–O4", "group": "OH", "length_ang": 1.649, "bond_order": 0.74, "charge": -0.91, "hydrogen_bonds_accepted": 0, "angle_from_the_leaving_atom": 114}], "highest_filled_eV": -10.131, "lowest_empty_eV": 0.69}, "etchant_with_its_waters": {"molecules": "H₃PO₄ + 4 H₂O", "highest_filled_eV": -11.133}}, "mechanism": "associative: the centre takes a new group, and the bond breaks afterwards", "lowest_path_found": [{"point": "the reactants' complex", "molecules": "Si₂H₆O₃ + H₂PO₄⁻ + H₃O⁺ + 3 H₂O", "free_energy_at_25_C_kJ_per_mol": {"PBE0-D3(BJ)": 17.7, "r²SCAN-D4": 15.5, "LC-ωPBE-D3(BJ)": 27.6, "ωB97M-V in C-PCM": 31.9}, "energy_without_thermal_terms_by_ωB97M-V_kJ_per_mol": -44.0, "centre": "Si2", "centre's_charge": 1.52, "centre's_neighbours": [{"atoms": "Si2–Si5", "group": "SiH₃, which leaves", "length_ang": 2.338, "bond_order": 0.92, "charge": 0.32}, {"atoms": "Si2–O1", "group": "OH", "length_ang": 1.64, "bond_order": 0.78, "charge": -0.93, "hydrogen_bonds_accepted": 0, "angle_from_the_leaving_atom": 108}, {"atoms": "Si2–O3", "group": "OH", "length_ang": 1.641, "bond_order": 0.77, "charge": -0.94, "hydrogen_bonds_accepted": 0, "angle_from_the_leaving_atom": 107}, {"atoms": "Si2–O4", "group": "OH", "length_ang": 1.663, "bond_order": 0.71, "charge": -0.9, "hydrogen_bonds_accepted": 1, "angle_from_the_leaving_atom": 111}]}, {"point": "saddle 1", "what": "Between the two ends of its descents, Si2–O14 forms.", "unstable_mode_per_cm": "123i", "that_mode_mostly_changes": ["Si2–O14"], "free_energy_at_25_C_kJ_per_mol": {"ωB97M-V": 70.4, "PBE0-D3(BJ)": 69.5, "r²SCAN-D4": 64.8, "LC-ωPBE-D3(BJ)": 73.2, "ωB97M-V in C-PCM": 67.8}, "energy_without_thermal_terms_by_ωB97M-V_kJ_per_mol": 5.2, "centre": "Si2", "centre's_charge": 1.54, "centre's_neighbours": [{"atoms": "Si2–Si5", "group": "SiH₃, which leaves", "length_ang": 2.391, "bond_order": 0.86, "charge": 0.23}, {"atoms": "Si2–O1", "group": "OH", "length_ang": 1.673, "bond_order": 0.71, "charge": -0.86, "hydrogen_bonds_accepted": 1, "angle_from_the_leaving_atom": 102}, {"atoms": "Si2–O3", "group": "OH", "length_ang": 1.683, "bond_order": 0.68, "charge": -0.86, "hydrogen_bonds_accepted": 1, "angle_from_the_leaving_atom": 100}, {"atoms": "Si2–O4", "group": "OH", "length_ang": 1.662, "bond_order": 0.74, "charge": -0.9, "hydrogen_bonds_accepted": 0, "angle_from_the_leaving_atom": 102}, {"atoms": "Si2–O14", "group": "OH₂", "length_ang": 2.225, "bond_order": 0.22, "charge": -0.72, "hydrogen_bonds_accepted": 0, "angle_from_the_leaving_atom": 178}]}, {"point": "intermediate 1", "what": "an adduct", "molecules": "Si₂H₈O₄ + H₃PO₄ + 3 H₂O", "free_energy_at_25_C_kJ_per_mol": {"ωB97M-V": 66.0, "PBE0-D3(BJ)": 62.7, "r²SCAN-D4": 58.7, "LC-ωPBE-D3(BJ)": 66.6, "ωB97M-V in C-PCM": 63.6}, "energy_without_thermal_terms_by_ωB97M-V_kJ_per_mol": 0.3, "centre": "Si2", "centre's_charge": 1.55, "centre's_neighbours": [{"atoms": "Si2–Si5", "group": "SiH₃, which leaves", "length_ang": 2.42, "bond_order": 0.83, "charge": 0.2}, {"atoms": "Si2–O1", "group": "OH", "length_ang": 1.686, "bond_order": 0.69, "charge": -0.87, "hydrogen_bonds_accepted": 1, "angle_from_the_leaving_atom": 98}, {"atoms": "Si2–O3", "group": "OH", "length_ang": 1.697, "bond_order": 0.66, "charge": -0.86, "hydrogen_bonds_accepted": 1, "angle_from_the_leaving_atom": 97}, {"atoms": "Si2–O4", "group": "OH", "length_ang": 1.673, "bond_order": 0.72, "charge": -0.91, "hydrogen_bonds_accepted": 0, "angle_from_the_leaving_atom": 98}, {"atoms": "Si2–O14", "group": "OH₂", "length_ang": 1.996, "bond_order": 0.32, "charge": -0.7, "hydrogen_bonds_accepted": 0, "angle_from_the_leaving_atom": 178}]}, {"point": "saddle 2", "what": "Between the two ends of its descents, Si2–Si5 breaks, H23 moves from O1 to O7, H26 moves from O12 to Si5 and H29 moves from O13 to O12.", "unstable_mode_per_cm": "118i", "that_mode_mostly_changes": ["Si2–Si5"], "free_energy_at_25_C_kJ_per_mol": {"ωB97M-V": 100.8, "PBE0-D3(BJ)": 97.7, "r²SCAN-D4": 95.1, "LC-ωPBE-D3(BJ)": 114.3, "ωB97M-V in C-PCM": 104.3}, "energy_without_thermal_terms_by_ωB97M-V_kJ_per_mol": 46.6, "centre": "Si2", "centre's_charge": 1.86, "centre's_neighbours": [{"atoms": "Si2–Si5", "group": "SiH₃, which leaves", "length_ang": 3.21, "bond_order": 0.25, "charge": -0.25}, {"atoms": "Si2–O1", "group": "OH", "length_ang": 1.674, "bond_order": 0.66, "charge": -0.87, "hydrogen_bonds_accepted": 1, "angle_from_the_leaving_atom": 176}, {"atoms": "Si2–O3", "group": "OH", "length_ang": 1.659, "bond_order": 0.7, "charge": -0.86, "hydrogen_bonds_accepted": 1, "angle_from_the_leaving_atom": 80}, {"atoms": "Si2–O4", "group": "OH", "length_ang": 1.639, "bond_order": 0.77, "charge": -0.9, "hydrogen_bonds_accepted": 0, "angle_from_the_leaving_atom": 82}, {"atoms": "Si2–O12", "group": "OH", "length_ang": 1.664, "bond_order": 0.69, "charge": -0.86, "hydrogen_bonds_accepted": 1, "angle_from_the_leaving_atom": 81}]}, {"point": "the products' complex", "molecules": "SiH₄O₄ + H₃PO₄ + SiH₄ + 3 H₂O", "free_energy_at_25_C_kJ_per_mol": {"ωB97M-V": -88.0, "PBE0-D3(BJ)": -71.0, "r²SCAN-D4": -84.2, "LC-ωPBE-D3(BJ)": -75.5, "ωB97M-V in C-PCM": -84.7}, "energy_without_thermal_terms_by_ωB97M-V_kJ_per_mol": -144.3, "centre": "Si2", "centre's_charge": 1.96, "centre's_neighbours": [{"atoms": "Si2–Si5", "group": "SiH₄, which leaves", "length_ang": 4.16, "bond_order": 0, "charge": 0.57}, {"atoms": "Si2–O1", "group": "OH", "length_ang": 1.62, "bond_order": 0.8, "charge": -0.94, "hydrogen_bonds_accepted": 0}, {"atoms": "Si2–O3", "group": "OH", "length_ang": 1.632, "bond_order": 0.76, "charge": -0.91, "hydrogen_bonds_accepted": 0}, {"atoms": "Si2–O4", "group": "OH", "length_ang": 1.636, "bond_order": 0.71, "charge": -0.88, "hydrogen_bonds_accepted": 1}, {"atoms": "Si2–O14", "group": "OH", "length_ang": 1.645, "bond_order": 0.71, "charge": -0.89, "hydrogen_bonds_accepted": 1}]}], "barrier": {"at_25_C_kJ_per_mol": {"ωB97M-V": 100.8, "PBE0-D3(BJ)": 97.7, "r²SCAN-D4": 95.1, "LC-ωPBE-D3(BJ)": 114.3, "ωB97M-V in C-PCM": 104.3}, "range_over_the_methods_kJ_per_mol": 19.2, "that_range_as_percent_of_ωB97M-V's_barrier": 19, "by_ωB97M-V_it_runs": "from the separate reactants to saddle 2", "its_parts_by_ωB97M-V_kJ_per_mol": {"energy_in_a_vacuum": 14.8, "the_continuum": 31.8, "zero_point_energy": 1.9, "thermal_enthalpy": -0.3, "minus_T_times_entropy": 52.8}, "the_same_rise_by_the_structures'_B3LYP-D4_kJ_per_mol": 108.6}, "rates": [{"celsius": 25, "barrier_by_ωB97M-V_kJ_per_mol": 100.8, "log10_of_the_rate_per_second_with_1_mol_per_L_of_etchant": {"ωB97M-V": -4.9, "PBE0-D3(BJ)": -4.3, "r²SCAN-D4": -3.9, "LC-ωPBE-D3(BJ)": -7.2, "ωB97M-V in C-PCM": -5.5}, "log10_of_the_dilute_rate_constant_from_the_separate_reactants_by_ωB97M-V_L_per_mol_s": -4.9}, {"celsius": 80, "barrier_by_ωB97M-V_kJ_per_mol": 111.5, "log10_of_the_rate_per_second_with_1_mol_per_L_of_etchant": {"ωB97M-V": -3.6, "PBE0-D3(BJ)": -3.2, "r²SCAN-D4": -2.8, "LC-ωPBE-D3(BJ)": -5.6, "ωB97M-V in C-PCM": -4.1}}, {"celsius": 160, "barrier_by_ωB97M-V_kJ_per_mol": 127.3, "log10_of_the_rate_per_second_with_1_mol_per_L_of_etchant": {"ωB97M-V": -2.4, "PBE0-D3(BJ)": -2.0, "r²SCAN-D4": -1.7, "LC-ωPBE-D3(BJ)": -4.0, "ωB97M-V in C-PCM": -2.8}}], "net_reaction": {"about": "That bond's reaction with the neutral reagent, between separate molecules in the continuum with no explicit water, each at 1 mol/L but for water, which is pure. Against eight measured equilibria, ωB97M-V's net reactions are 28 kJ/mol (109%) too favourable for the four in which HF replaces a borate's OH, and 6 (47%) off on average for the rest.", "smiles": "O + O[Si](O)(O)[SiH3] >> O[Si](O)(O)O + [SiH4]", "free_energy_at_25_C_kJ_per_mol": {"ωB97M-V": -129.6, "PBE0-D3(BJ)": -109.9, "r²SCAN-D4": -124.5, "LC-ωPBE-D3(BJ)": -115.9, "CCSD(T)": -125.7, "ωB97M-V in C-PCM": -133.7}, "energy_without_thermal_terms_by_ωB97M-V_kJ_per_mol": -115.5}, "other_saddles_or_held_points": {"about": "These are the structures' own B3LYP-D4 energies, with no thermal terms, above the reactants' complex. None is on the paths above.", "list": [{"between": ["the reactants' complex", "a side reaction's product"], "is_a_saddle": true, "energy_kJ_per_mol": 75.5, "changing_bonds_ang": ["O–H 1.45", "Si–O 1.86", "O–H 1.06", "O–H 1.18", "O–H 1.24"]}, {"between": ["the reactants' complex", "the products' complex"], "is_a_saddle": true, "energy_kJ_per_mol": 132.5, "changing_bonds_ang": ["O–H 1.57", "Si–Si 3.09", "O–H 1.04", "O–H 1.06", "O–H 1.38", "O–H 1.44", "O–H 1.08", "O–H 1.02", "O–H 1.49"]}]}, "starts_in_the_search": 8088, "series": ["Si–SiH₃, with OH or SiH₃ on the centre, in which what changes is the number of SiH₃ groups on the centre", "Si–SiH₃, with H or OH on the centre, in which what changes is the number of OH groups on the centre", "Si–SiH₃, with OH or F on the centre, in which what changes is the number of F groups on the centre", "M(OH)₃–M′H₃, in which what changes is the elements M and M′", "Si(OH)₃ bound to a larger piece of Si or SiGe, in which what changes is the group that leaves", "Si(OH)₃ bound to a substituted Si, in which what changes is the group that leaves", "Si(OH)₃ bound to a dopant, in which what changes is the group that leaves", "Si(OH)₃–SiH₃ with each etchant"], "structures_ang": {"the separate cluster": ["O -1.732 -1.015 0.006", "Si -0.203 -0.495 -0.323", "O 0.936 -1.598 0.124", "O -0.298 -0.325 -1.960", "Si 0.374 1.481 0.791", "H -1.951 -1.254 0.920", "H 0.886 -2.505 -0.220", "H 0.492 -0.037 -2.441", "H 0.319 1.281 2.263", "H -0.574 2.564 0.421", "H 1.750 1.904 0.418"], "the reactants' complex": ["O 2.324 -0.356 -0.900", "Si 1.110 -1.427 -1.161", "O -0.079 -0.843 -2.129", "O 0.409 -1.850 0.287", "Si 2.028 -3.290 -2.232", "O 2.088 1.483 1.110", "O -3.944 0.306 0.846", "P -2.393 0.109 0.524", "O -2.196 -1.456 0.732", "O -1.649 0.877 1.596", "O -2.080 0.478 -0.903", "O -0.891 2.796 -1.542", "O 0.666 -0.321 2.489", "O -0.142 2.798 0.891", "H 2.256 0.357 -0.218", "H -0.381 2.910 -0.107", "H 0.669 -1.389 1.126", "H 0.989 -4.334 -2.438", "H 2.584 -2.917 -3.560", "H 3.124 -3.877 -1.415", "H 1.750 0.844 1.789", "H 2.885 1.894 1.479", "H -4.545 -0.048 0.169", "H -1.257 -1.741 0.539", "H -0.831 -0.341 -1.713", "H -1.421 1.966 -1.400", "H -1.535 3.488 -1.761", "H 0.681 -0.643 3.402", "H -0.225 0.082 2.340", "H -0.781 2.052 1.218", "H 0.787 2.392 0.943"], "saddle 1": ["O -0.986 0.555 2.273", "Si 0.547 -0.112 2.225", "O 0.883 -0.913 0.783", "O 1.773 0.753 2.939", "Si 0.318 -1.971 3.711", "O 2.406 0.308 -2.739", "O -2.535 0.798 -1.650", "P -1.118 0.241 -1.993", "O -1.293 -0.195 -3.479", "O -0.891 -1.088 -1.171", "O -0.009 1.214 -1.735", "O -2.571 2.030 0.596", "O 0.881 -1.019 -4.557", "O 0.815 1.581 0.807", "H -1.612 0.113 2.868", "H 1.219 -1.818 0.881", "H 2.058 0.426 3.806", "H 0.536 -1.593 5.138", "H 1.305 -3.044 3.392", "H -1.036 -2.589 3.625", "H 1.612 0.728 -2.330", "H 2.922 1.041 -3.106", "H -2.589 1.288 -0.747", "H 1.010 -1.976 -4.460", "H -0.219 -1.011 -0.428", "H -3.442 2.031 1.024", "H -1.979 1.524 1.205", "H 1.548 -0.597 -3.954", "H -0.443 -0.566 -3.928", "H 0.480 1.457 -0.119", "H 0.410 2.403 1.123"], "intermediate 1": ["O -1.405 0.633 2.024", "Si 0.170 0.053 2.187", "O 0.714 -0.936 0.921", "O 1.249 0.938 3.109", "Si -0.279 -1.718 3.774", "O 2.774 0.227 -2.113", "O -2.297 0.544 -2.112", "P -0.809 0.084 -2.180", "O -0.659 -0.335 -3.672", "O -0.649 -1.237 -1.331", "O 0.165 1.123 -1.707", "O -2.873 1.777 0.043", "O 1.719 -1.109 -4.240", "O 0.607 1.474 0.855", "H -2.064 0.193 2.583", "H 0.894 -1.854 1.178", "H 1.348 0.634 4.023", "H 0.119 -1.371 5.172", "H 0.451 -2.979 3.439", "H -1.727 -2.085 3.834", "H 1.896 0.605 -1.875", "H 3.000 -0.359 -1.375", "H -2.545 1.052 -1.247", "H 0.281 -0.656 -3.946", "H -0.127 -1.122 -0.479", "H -2.296 1.407 0.760", "H -2.632 2.714 -0.024", "H 2.226 -0.665 -3.510", "H 2.061 -0.729 -5.064", "H 0.394 1.339 -0.118", "H 0.293 2.360 1.093"], "saddle 2": ["O -0.211 -0.283 1.661", "Si -1.608 -0.768 0.876", "O -1.776 0.598 -0.049", "O -2.615 -1.010 2.147", "Si -4.250 -1.557 -0.767", "O 2.823 4.548 0.154", "O 1.830 0.918 0.573", "P 1.545 1.377 -0.911", "O 1.552 0.241 -1.879", "O 0.185 2.170 -0.889", "O 2.641 2.416 -1.261", "O -1.045 -2.123 0.091", "O 1.356 -2.124 -0.968", "O 2.996 -1.732 0.964", "H 0.108 -0.842 2.385", "H -2.524 0.559 -0.669", "H -3.496 -1.336 1.899", "H -5.525 -1.835 0.011", "H -4.279 -2.760 -1.696", "H -4.794 -0.515 -1.731", "H 2.698 3.259 -0.680", "H 2.014 5.082 0.096", "H 1.046 0.465 1.030", "H 2.025 -2.080 -0.191", "H -0.604 1.624 -0.594", "H -1.724 -2.564 -0.450", "H 2.920 4.345 1.099", "H 1.416 -1.188 -1.399", "H 0.432 -2.185 -0.563", "H 2.943 -0.757 0.949", "H 3.922 -1.944 0.764"], "the products' complex": ["O -2.530 0.617 0.845", "Si -1.593 -0.697 0.983", "O -1.916 -1.430 2.405", "O -0.029 -0.242 0.827", "Si 1.443 0.450 3.585", "O -0.150 -1.610 -2.334", "O 0.826 1.977 -0.277", "P 1.317 1.706 -1.751", "O 0.130 0.973 -2.498", "O 2.524 0.697 -1.685", "O 1.694 2.965 -2.419", "O -2.438 1.816 -1.547", "O 1.854 -1.573 -0.517", "O -1.837 -1.820 -0.195", "H 2.125 1.181 2.493", "H -1.907 -0.908 3.221", "H 0.666 -0.860 0.481", "H 1.529 -1.012 3.356", "H 0.024 0.870 3.679", "H 2.119 0.771 4.869", "H -0.873 -1.782 -1.685", "H -0.389 -2.070 -3.153", "H 0.459 1.171 0.200", "H -1.574 1.575 -1.941", "H 2.359 -0.175 -1.208", "H -2.426 2.784 -1.495", "H -2.504 1.117 -0.019", "H 2.464 -2.283 -0.267", "H 1.282 -1.911 -1.244", "H -2.699 -2.257 -0.274", "H 0.052 -0.039 -2.435"]}, "run_times": ["search by a learned potential (OrbMol-v2) plus a model of solvation (31 atoms): 1,152 s on 32 vCPUs (AMD EPYC).", "convergence of saddles, with the descents to their ends, by B3LYP-D4 in C-PCM water, in PySCF, 5 runs (31 atoms): 736 to 2,079 s each on 16 vCPUs (AMD EPYC).", "relaxation of the lowest candidates by B3LYP-D4 in C-PCM water, in PySCF, 5 runs (31 atoms): 182 to 773 s each on 16 vCPUs (AMD EPYC, Intel Xeon).", "vibrations by B3LYP-D4 in C-PCM water, in PySCF, 6 runs (31 atoms): 775 to 1,594 s each on 32 vCPUs (AMD EPYC, Intel Xeon).", "def2-TZVPD single points in PySCF, in four functionals in SMD water, and in ωB97M-V also in C-PCM and a vacuum, 10 runs (31 atoms): 679 to 1,128 s each on 8 vCPUs (AMD EPYC, Intel Xeon).", "search by a learned potential (OrbMol-v2) plus a model of solvation, 3 runs (11 to 20 atoms): 36 to 636 s each on 16 vCPUs (AMD EPYC, Intel Xeon).", "relaxation of the lowest candidates by B3LYP-D4 in C-PCM water, in PySCF, 4 runs (3 to 11 atoms): 15 to 99 s each on 4 vCPUs (AMD EPYC).", "vibrations by B3LYP-D4 in C-PCM water, in PySCF, 4 runs (3 to 11 atoms): 7 to 167 s each on 4 vCPUs (AMD EPYC).", "relaxation of the lowest candidates by B3LYP-D4 in C-PCM water, in PySCF, 2 runs (20 atoms): 146 to 182 s each on 8 vCPUs (AMD EPYC).", "vibrations by B3LYP-D4 in C-PCM water, in PySCF, 2 runs (20 atoms): 343 to 352 s each on 16 vCPUs (AMD EPYC, Intel Xeon).", "def2-TZVPD single points in PySCF, in four functionals in SMD water, and in ωB97M-V also in C-PCM and a vacuum, 6 runs (3 to 20 atoms): 18 to 464 s each on 4 vCPUs (AMD EPYC, Intel Xeon).", "search by a learned potential (OrbMol-v2) plus a model of solvation, 3 runs (3 to 9 atoms): 10 to 208 s each on 4 vCPUs (AMD EPYC)."]}